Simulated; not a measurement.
{"film": "amorphous In–Zn oxide (In:Zn = 1:3)", "defect": "one added H", "series": "Added H atoms in amorphous In–Zn oxide (In:Zn = 1:3), from site to site", "method": "Plane-wave PAW DFT in our DFT code, at the one k-point (¼, ¼, ¼) and at the film's own fixed lattice. r²SCAN found the structures, with the middle of a smooth cutoff at 330 eV in the searches and then at 540 eV. HSE06, DD-PBE0 and HISS are single points at those structures, at 510 eV. DD-PBE0 has 1/ε∞ = 0.252 of exact exchange, by the film's calculated ε∞, and HISS is a double range-separated hybrid. An even number of electrons was relaxed without spin, and then tested for a lower magnetic state in r²SCAN, but in the hybrids only at saddles with a narrow gap. \"HSE06, relaxed\" is no single point, but has each structure converged again in HSE06. At each charge DFT relaxed starting structures about the site, and for a full shell that stayed there a learned potential proposed more. The lowest form at the site was taken, which needn't be the lowest in the cell. Where hops were searched, it then settled, step by step, into any lower minimum that it reaches with its electrons kept, either over less than 0.2 eV or, if that minimum is no hop away, by a way no higher than its lowest hop. Values are for the settled form unless they say otherwise. H was searched throughout one sphere, of radius 3.5 Å about an O, so its forms lie at different places. At +1 it's a hydroxyl. At −1 it was searched as H⁻ on metal, and separately as a hydroxyl beside two electrons that metals trap within 4.2 Å of the H, and a level takes the lower of those in each method unless it says otherwise. That second search mostly began by drawing two metals together as the O between them made way. It had no learned potential, hops or settling, so how fast its form arises is unknown, and charge 0 wasn't started from it. A formation energy has the Fermi level at the conduction edge, counts O from ½O₂ and H from ½H₂ at rest, and has Kumagai and Oba's correction for a charge's images. A level (q/q′) is the Fermi level at which those charges tie. Levels are counted from the same method's conduction edge in the perfect cell, with its atoms at rest, so a negative one is in the gap and a positive one in the band. That edge is at Γ, from a 2×2×2 mesh. Electrons that spread over more than a quarter of the atoms are the band's, and give no value. Atoms' shares and charges, lengths and harmonic wavenumbers are r²SCAN's. A free energy adds the ideal gas and three modes for each atom that comes or goes, and no other change in the film's vibrations or edges. To see whether the glass itself had relaxed, each full shell's form was undone, with any missing O put back in the best of up to 25 holes. A form one hop away wasn't, and may include such a gain. It's the end of one of the lowest few hops, and others may end lower. In, Ga and Zn count as bonded to O within 2.65, 2.35 and 2.5 Å, and to H within 2.45, 2.2 and 2.25. A bond to O is broken or made if it passes that by 0.15 Å on both sides. Coordinates are in Å from the O, the vacant site, the H or the middle of two H.", "film's_making": "The film is modelled by 7 cubic, periodic and stoichiometric cells of 153 atoms, with no surface and no hydrogen of their own. A learned potential cooled each from a melt, at 30 K/ps from 1,900 to 700 K, at no pressure. Most compositions were cooled more slowly, but those like this one then tend to crystallise. 3 more of this film's cells were dropped for beginning to crystallise. r²SCAN relaxed the cells to zero pressure, though a cube keeps a shear stress of about 1 GPa, and aged them: it put a vacancy (neutral, and +2) or a proton at each O, or a hydride beside each metal atom, relaxed, undid that and relaxed again, and kept any form that was over 0.04 eV lower with no O–O or metal–metal bond. A wider search can still find lower ones. A sputtered or ALD film isn't made so, and its structure may differ.", "known_errors": "At 34 sites r²SCAN's search was repeated with twice the effort and another seed. Of their 60 forms, 49 kept their energy within 0.05 eV. Seven came out lower, by up to 0.4 eV (about 30% of r²SCAN's gap), and four higher, by up to 0.75. Forms in five compositions were relaxed again in cells eight times as large, in r²SCAN at the lower cutoff and with no new search. Some bare vacancies then gave their electrons to the band, and fell by 0.4 to 1.5 eV (30% of r²SCAN's gap or more), so the small cell can hold forms that a film wouldn't. They were all three neutral ones whose filled level lay within 0.3 eV of the conduction edge, three of 13 from there to 0.7, and seven of nine at +1 within 0.6, but none of 13 deeper forms. With electrons kept at the defect, 39 levels moved by 0.05 eV (root mean square; 4% of that gap), and 81 formation energies by 0.06, but 20 others, in which more than five atoms move over 0.5 Å, by 0.18 (15%). At the same structures, 16 r²SCAN levels differed in VASP by 0.04 eV, and 40 formation energies by 0.07 (root mean squares; 3 and 5% of the gap). From each method's conduction edge, 29 levels lay on average 0.57 eV higher in r²SCAN than in the RPA with G₀W₀'s edge, and 0.40 higher in HSE06 (19 and 14% of G₀W₀'s gap). DD-PBE0's and HISS's differed from the RPA's by 2 and 5% of it (root mean squares), though their gaps are 17% wider. Those tests were made before the hydroxyl was searched at −1. With about twice the starts its energy stayed within 0.05 eV at 17 of 24 sites, fell at six, by up to 0.3 eV (about 25% of r²SCAN's gap), and rose at one, by 0.4. A site then also starts from the whole cell's other minima, which lowered about one in eight, by a median of 0.3 eV and up to 1.2. Others may be missed by as much. In cells eight times as large, 20 forms with two electrons trapped beside one H were relaxed again too. Five of the nine whose filled level lay over r²SCAN's conduction edge or within 0.3 eV of it gave them to the band, but none of 11 deeper ones. With their electrons kept, their levels moved by 0.05 eV (root mean square; 3% of r²SCAN's gap). With the hydroxyl, 13 r²SCAN levels differed in VASP by 0.02 eV (2% of the gap), and 11 lay on average 0.57 eV over the RPA's, HSE06's 0.36 over, DD-PBE0's 0.04 under and HISS's 0.06 over (19, 12, 1 and 2% of G₀W₀'s gap). The correction for images puts its whole charge at the H, which by a model of two point charges lowers its level by about 0.02 eV.", "lab_check": "We found no measured thermodynamic level or formation energy of this defect in an amorphous film, so those and their trends with composition are unchecked. r²SCAN and HSE06 make H a shallow donor in crystalline ZnO, In₂O₃ and β-Ga₂O₃, as H or muonium is observed to be, while DD-PBE0 and HISS put its (+1/−1) level 0.3 eV under β-Ga₂O₃'s conduction edge. In dense amorphous InGaZnO₄ each method makes the lowest H⁺ stabler than the lowest H⁻ up to the conduction edge, in all eight cells, and in HSE06 no neutral atom was stable at any of 58 sites, as measured carriers and muons imply. A hydroxyl beside two trapped electrons, which was searched after that check, is stabler than the cell's lowest H⁺ at the edge in one of them in DD-PBE0 and HISS, and in none in r²SCAN or HSE06. With no bar set, H⁻'s filled level there (at the 50 or so sites where it stood out from the valence band) was on average 27% shallower in HSE06 than a measured state that grows with H but may be OH's, and 3 to 6% deeper in HISS and DD-PBE0. Five of hydrogen's harmonic wavenumbers in crystalline ZnO and In₂O₃ were 5.3% from measured ones in r²SCAN (root mean square, with the stretches' anharmonicity taken out), which just misses our bar of 5%. HSE06's gap of amorphous InGaZnO₄ is 21% under measured ones, and DD-PBE0's and HISS's are 8 to 9% over.", "cell": {"atoms": "In18 Zn54 O81", "side_Å": 12.36, "film's_density_g/cm³": 6.03}, "site": "cell 4, site 144, an O that was chosen at random, apart from its cell's others", "cell's_gap_eV": {"r²SCAN": 1.01, "HSE06": 2.14, "DD-PBE0": 2.85, "HISS": 3.04, "HSE06, relaxed": 2.18}, "calculated_static_permittivity_in_the_correction": 13.3, "charges": [{"charge": "+1", "starting_structures": "55, of which 6 went to another place or bonding", "hydrogen_is": "a hydroxyl", "hydrogen": [{"nearest_O_Å": 0.995, "next_O_Å": 1.72, "between_those_O_Å": 2.64, "nearest_O's_metals": "Zn at 1.99 Å (4 O), Zn at 2.01 Å (4 O), Zn at 2.02 Å (4 O)", "Bader_charge_e": 0.62}], "from_the_chosen_site_Å": 2.86, "film's_change": {"furthest_move": "Zn by 1.18 Å", "move_over_0.5_Å": "2 Zn and 1 O", "bonds_broken": "2 Zn–O", "bonds_made": "1 Zn–O"}, "atoms_within_3.5_Å_xyz": "H 0.00 0.00 0.00; O -0.23 0.50 -0.83; O -0.44 -0.88 1.41; Zn -2.01 1.35 -0.48; Zn -1.03 -0.79 -2.12; Zn -0.86 0.78 2.24; Zn 1.40 -1.23 1.85; Zn -1.69 -2.02 0.51; Zn 1.20 1.27 -2.04; O 1.93 -2.18 0.14; O 0.11 2.53 1.84; O -2.39 1.69 1.46; O 2.32 0.39 2.35; O 2.18 2.40 -0.77; O -2.63 -1.69 -1.31; Zn 0.73 -3.26 -0.85", "H's_wavenumbers_cm⁻¹": [3126, 1031, 965], "formation_energy_eV": {"r²SCAN": -0.94, "HSE06": -0.79, "DD-PBE0": -0.49, "HISS": -0.56, "HSE06, relaxed": -0.77}, "of_which_the_images'_correction_in_r²SCAN_eV": 0.1, "to_add_for_a_free_energy_eV": {"for its H, against 0.05 bar of H₂": {"100 °C": 0.44}}}, {"charge": "0", "searched_without": "any start from the hydroxyl beside trapped electrons, which with one electron may be a form too, and the lowest", "starting_structures": "2, of which 2 gave electrons to the conduction band", "no_form": "r²SCAN found none here, and the hybrids weren't tried."}, {"charge": "−1", "searched_as": "H⁻ on metal", "starting_structures": "45, of which 9 went to another place or bonding and 6 gave electrons to the conduction band", "hydrogen_is": "H on metal", "hydrogen": [{"nearest_O_Å": 2.414, "its_metals": "Zn at 1.69 Å (3 O), In at 1.87 Å (5 O)", "Bader_charge_e": -0.41}], "from_the_chosen_site_Å": 2.22, "film's_change": {"furthest_move": "Zn by 0.77 Å", "move_over_0.5_Å": "1 Zn and 1 O", "bonds_broken": "1 Zn–O", "bonds_made": "1 Zn–O"}, "atoms_within_3.5_Å_xyz": "H 0.00 0.00 0.00; Zn 1.58 -0.26 -0.55; In -0.76 -0.54 1.62; O 0.89 0.98 -2.02; O 0.71 -2.24 0.87; Zn -0.06 2.37 -1.03; O -1.76 1.99 -0.07; O 0.32 1.26 2.35; Zn -0.31 -0.26 -2.79; O -2.29 -1.73 0.60; O -2.12 -0.67 -2.20; O 3.13 0.76 0.02; Zn -2.76 0.99 -1.40; O 2.56 -1.85 -1.28", "H's_wavenumbers_cm⁻¹": [1528, 1012, 581], "highest_filled_Kohn–Sham_level_with_over_8%_on_H,_where_near_or_over_the_valence_edge_eV": {"r²SCAN": -0.75, "HSE06": -1.7, "DD-PBE0": -2.4, "HISS": -2.48, "HSE06, relaxed": -1.74}, "formation_energy_eV": {"r²SCAN": 1.58, "HSE06": 1.41, "DD-PBE0": 1.09, "HISS": 0.95, "HSE06, relaxed": 1.38}, "of_which_the_images'_correction_in_r²SCAN_eV": 0.1, "to_add_for_a_free_energy_eV": {"for its H, against 0.05 bar of H₂": {"100 °C": 0.31}}}, {"charge": "−1", "searched_as": "a hydroxyl beside two trapped electrons", "starting_structures": "99, of which 67 gave electrons to the conduction band, 2 trapped their charge elsewhere in the film and 5 went to another place or bonding. The structure given was relaxed from a minimum of another search in this cell", "hydrogen_is": "a hydroxyl", "hydrogen": [{"nearest_O_Å": 0.976, "next_O_Å": 2.73, "between_those_O_Å": 3.0, "nearest_O's_metals": "Zn at 1.96 Å (4 O), In at 2.08 Å (5 O)", "Bader_charge_e": 0.5}], "trapped_electrons": {"of_the_highest_filled_level": "In with 3 O has 17% (and gains 0.67 e), Zn with 3 O has 10% (and gains 0.27 e)", "closest_of_those_metals": "In–Zn at 2.66 Å, against 2.85 in the perfect film"}, "from_the_chosen_site_Å": 3.4, "film's_change": {"furthest_move": "O by 1.01 Å", "move_over_0.5_Å": "3 O and 3 Zn", "bonds_broken": "2 In–O and 4 Zn–O", "bonds_made": "1 Zn–O"}, "atoms_within_3.5_Å_xyz": "H 0.00 0.00 0.00; O -0.03 0.97 0.13; Zn -0.62 -2.23 -0.44; Zn 1.38 1.65 -1.04; In 1.80 -1.65 0.48; In -1.60 1.42 1.42; O 2.07 -0.01 -1.77; O -2.94 0.10 0.36; O -1.60 -2.49 1.28; O -1.16 0.02 3.09; Zn -2.95 -0.60 -1.58; Zn -0.58 -1.88 2.84; Zn -0.81 1.50 -3.01", "H's_wavenumbers_cm⁻¹": [3423, 978, 551], "trapped_electrons'_Kohn–Sham_level_eV": {"r²SCAN": 0.28, "HSE06": -0.16, "DD-PBE0": -0.79, "HISS": -0.49, "HSE06, relaxed": -0.49}, "formation_energy_eV": {"r²SCAN": 1.38, "HSE06": 1.13, "DD-PBE0": 0.83, "HISS": 0.8, "HSE06, relaxed": 1.04}, "of_which_the_images'_correction_in_r²SCAN_eV": 0.09, "relaxed_at_+1,_in_r²SCAN_at_the_lower_cutoff": {"over_the_form_given_at_+1_eV": 0.31, "film's_furthest_atom_from_its_first_place_Å": 0.97}}], "level_(+1/−1)_from_the_conduction_edge_eV": {"r²SCAN": 1.16, "HSE06": 0.96, "DD-PBE0": 0.66, "HISS": 0.68, "HSE06, relaxed": 0.9}, "that_level_with_each_form_at_−1_eV": {"searched as H⁻ on metal": {"r²SCAN": 1.26, "HSE06": 1.1, "DD-PBE0": 0.79, "HISS": 0.75, "HSE06, relaxed": 1.08}, "searched as a hydroxyl beside two trapped electrons": {"r²SCAN": 1.16, "HSE06": 0.96, "DD-PBE0": 0.66, "HISS": 0.68, "HSE06, relaxed": 0.9}}, "stable_charge_at_the_conduction_edge,_before_any_hop": {"r²SCAN": "+1", "HSE06": "+1", "DD-PBE0": "+1", "HISS": "+1", "HSE06, relaxed": "+1"}, "those_methods_agree_on_it": true, "notes": ["In the second form at −1, in r²SCAN and HSE06, the highest filled level lies over the conduction edge or within 0.3 eV of it, so in a larger cell the band may take its electrons."], "note_on_the_runs": "A run of rough relaxations has up to four, with the time of all and the steps of the longest.", "run_times": ["rough r²SCAN relaxations of a search, in our DFT code, 30 runs (153 to 154 atoms): 68 to 515 s each on 8 vCPUs (AMD EPYC).", "relaxations with a learned potential, and not DFT, 2 runs (154 atoms): 5 s each on one shared H100.", "r²SCAN relaxation and single point, in our DFT code, 3 runs (154 atoms): 133 to 326 s each on 8 vCPUs (AMD EPYC, AMD EPYC 9755).", "single points in HSE06, DD-PBE0, HISS, with the search for lower states, in our DFT code, 3 runs (153 to 154 atoms): 33 to 40 s each on one H200.", "HSE06 relaxation and single point, in our DFT code, 3 runs (153 to 154 atoms): 17 to 24 s each on one H200.", "r²SCAN force constants by finite differences, in our DFT code, 3 runs (154 atoms): 145 to 633 s each on 8 vCPUs (AMD EPYC, AMD EPYC 9755).", "the molecule H₂ in each method, in our DFT code (2 atoms): 55 s on one H200.", "rough r²SCAN relaxations of a search, in our DFT code, 28 runs (153 to 154 atoms): 71 to 1,254 s each on 4 vCPUs (AMD EPYC, AMD EPYC 9755, Intel Xeon).", "single points in HSE06, DD-PBE0, HISS, with the search for lower states, in our DFT code (154 atoms): 70 s on one H100.", "HSE06 relaxation and single point, in our DFT code (154 atoms): 29 s on one H100.", "rough r²SCAN relaxations of a search, in our DFT code (153 atoms): 7 s on one H200.", "r²SCAN relaxation and single point, in our DFT code (153 atoms): 16 s on one H200.", "single points in r²SCAN, HSE06, DD-PBE0, HISS, with the search for lower states, in our DFT code (153 atoms): 109 s on one H200.", "single points in HSE06, with the search for lower states, in our DFT code (153 atoms): 31 s on one H200."]}